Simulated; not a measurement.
{"step": "Ta(CH3)3Cl2* → Ta(CH3)3Cl* + Cl*", "face": "ε-TaN(10-11)", "about": "Part of a network of reactions for the thermal atomic layer deposition of TaN on itself. The slab was cut from the crystal at rev-vdW-DF2's lattice (a = 5.210, c = 2.913 Å), and is 9.2 Å thick, with its lowest 58% of atoms held and N outermost. In rev-vdW-DF2 it had the lowest surface energy of 12 endings with the film's own formula, of 4 low-index faces that aren't polar, each in its smallest cell. In rev-vdW-DF2's tests of this slab with Cl, CO and an adatom, a finer k-mesh than the energies' moved an energy of adsorption by up to 0.02 eV (0.7%), a wider cell (where the site was the same) by 0.006 eV (0.3%), and more held layers by 0.03 eV (1.1%), where the percentages are of those energies' mean size. Vibrations are taken on a rigid slab, so by the reduced mass the stretch of a bond to one of its N, other than H's, can be a quarter or more too low. The film is taken to be this form of the crystal, though it may grow in another, or be amorphous.", "method": "Plane-wave PAW DFT in our DFT code. rev-vdW-DF2 made the structures and vibrations, from starts that learned potentials proposed, and r²SCAN+rVV10, optB88-vdW and RPBE are single points on those structures. optB88-vdW is close kin to rev-vdW-DF2, so their agreement shows little, and RPBE has no dispersion, so it binds large fragments too weakly. A star marks what is adsorbed. Each fragment is alone in its cell on a clean face, where a film that grows is crowded and rough. Energies are electronic, with no zero-point energy unless they say so. The slab is Ta48N48, with its lowest 56 atoms held, in a cell of 1.12 nm² by 27.5 Å, with a dipole correction. Its k-mesh is 2×2 shifted for structures and 3×3 shifted for energies, which are extrapolated from a Gaussian smearing of 0.2 eV. Each energy had a search for lower electronic states. rev-vdW-DF2's also tested for a magnet, and the other methods have spin only where it found one. Wavenumbers are with the slab held still, so by the reduced mass the stretch of a bond to one of its atoms is too low, by up to about half where that atom is much the lighter. Reactants and products are each at their lowest found, and apart, from runs that aren't among those timed here. For a metal complex that any cycle doses, a whole silane, H2, O2, O3 and N2O, that is only among the forms in which it lands from the gas. Free molecules and solids were relaxed in rev-vdW-DF2 too, in cells and meshes of their own, and each method has one cutoff for them and the slab. Atoms count as bonded within 1.22 times the sum of their covalent radii plus 0.1 Å, and hollows of different stacking aren't told apart.", "search": "The learned potential PET-MAD began 18 scans and 40 guesses with the bonds half made, and refined the lowest, which it also tried at 24 other places. Another learned potential climbed from 32 copies of the lowest tops. DFT tried 4 of the lowest paths, and a lower one may exist. Moves between sites and conformers are taken to be faster than the step. One calculator jumped between all these structures, which is the likely cause of any warning on its trajectory's energy.", "known_errors": ["Against 15 barriers of small molecules on Ru, Rh, Ir and NiAl, derived from measurements (three are those of functionals that match molecular beams, one of them RPBE), the mean absolute error was 0.41 eV (46% of the mean size) in rev-vdW-DF2, 0.50 (55%) in r²SCAN+rVV10, 0.35 (39%) in optB88-vdW and 0.16 (18%) in RPBE. On average rev-vdW-DF2 put the 7 from the gas 0.56 eV (77%) too low, the 5 splittings on the surface 0.29 eV (31%) too low and the 3 recombinations 0.28 eV (22%) too high. In rev-vdW-DF2, 29 differences between them of over 0.2 eV (0.87 on average) were 58% off, and 86% had the right sign. So rev-vdW-DF2 missed our pass mark (0.2 eV and 25%, with differences under 50% off and 85% right in sign). RPBE met it. Trends between faces are barely tested. No measured case had a halogen, a precursor or a large ligand, or was on Mo or a silicide.", "In all 26 whole reactions that were checked against tabulated enthalpies (of metal halides, carbonyls and RuO₄), all four methods put the way from the gaseous precursor to the film too far uphill, by a mean 1.6 to 1.9 eV a molecule (47% to 57% of the mean size). Their spread doesn't show this error, and how it's shared among the steps is unknown.", "A random 162 steps were searched again on PET-MAD alone, about three times as hard and from another seed. In rev-vdW-DF2 its top was over 0.1 eV lower (about 14% of a typical barrier) in 24, and that much higher in 11. Only 10 of the lower ones were converged saddles that lead to the products, and those were at most 0.5 eV lower.", "As a test of the program alone, VASP made r²SCAN+rVV10 single points on the same structures for 1099 steps of smaller fragments without spin. Its barriers differed from our DFT code's by a mean 0.004 eV (0.6% of their mean size), and by at most 0.03."], "outcome": "The top is a saddle that was converged on DFT's forces, with a negative curvature along its mode. DFT relaxations from its two sides gave the structures before and after it. Those could stop at 0.05 eV/Å, so either may be a shelf and no true minimum.", "top_above_the_reactants_eV": {"rev-vdW-DF2": 0.24, "r²SCAN+rVV10": 0.23, "optB88-vdW": 0.21, "RPBE": 0.2, "range": "0.04 eV, 18% of their mean size (0.03 eV without RPBE)"}, "top_above_the_free_molecule_eV": {"rev-vdW-DF2": -3.22, "r²SCAN+rVV10": -3.57, "optB88-vdW": -3.3, "RPBE": -1.34, "range": "2.23 eV, 78% of their mean size (0.35 eV without RPBE)", "signs": "agree"}, "reaction_energy_eV": {"rev-vdW-DF2": -1.34, "r²SCAN+rVV10": -1.46, "optB88-vdW": -1.36, "RPBE": -1.46, "range": "0.12 eV, 9% of their mean size (0.12 eV without RPBE)", "signs": "agree"}, "rates": {"about": "By transition-state theory, at kT/h over the highest in free energy of the top and the two sides, with no tunnelling, diffusion or count of equivalent paths. Where two fragments meet, a constant is per site, and is to be multiplied by both coverages. The adsorbate's atoms vibrate harmonically on a rigid slab, with imaginary modes and those under 50 cm⁻¹ raised to that, which understates the entropy of what is loosely bound.", "°C": [200, 300, 400], "forward": {"rev-vdW-DF2_zero_point_change_to_the_top_eV": -0.02, "rev-vdW-DF2_prefactor_over_the_top_at_300_°C_per_s": "6.5e+12", "log10_rate_constant_per_s": {"rev-vdW-DF2": [10.4, 10.8, 11.1], "r²SCAN+rVV10": [10.5, 10.9, 11.2], "optB88-vdW": [10.7, 11.1, 11.3], "RPBE": [10.8, 11.2, 11.4], "range": [0.4, 0.4, 0.3], "range_without_RPBE": [0.3, 0.3, 0.2]}}, "backward": {"rev-vdW-DF2_zero_point_change_to_the_top_eV": 0.01, "rev-vdW-DF2_prefactor_over_the_top_at_300_°C_per_s": "1.8e+12", "log10_rate_constant_per_s": {"rev-vdW-DF2": [-4.7, -1.7, 0.3], "r²SCAN+rVV10": [-5.8, -2.7, -0.5], "optB88-vdW": [-4.6, -1.6, 0.4], "RPBE": [-5.6, -2.5, -0.3], "range": [1.2, 1.1, 0.9], "range_without_RPBE": [1.2, 1.1, 0.9]}}, "from_the_gas": {"about": "Of an ideal gas that is trapped at every collision, and then either leaves or takes this step, on 15 sites a nm².", "collisions_per_site_and_s_at_10_Pa": [4700.0, 4300.0, 3900.0], "log10_chance_per_collision": {"rev-vdW-DF2": [0.0, 0.0, 0.0], "r²SCAN+rVV10": [0.0, 0.0, 0.0], "optB88-vdW": [0.0, 0.0, 0.0], "RPBE": [0.0, 0.0, 0.0], "range": [0.0, 0.0, 0.0], "range_without_RPBE": [0.0, 0.0, 0.0]}}}, "in_rev-vdW-DF2": {"apart": {"Ta(CH3)3Cl2*": "Ta to 1 N and 4 Ta; C to 1 Ta; H to 1 Ta; Cl to 1 Ta (×2)", "Ta(CH3)3Cl*": "Ta to 1 N and 3 Ta; C to 1 Ta; H to 1 Ta; Cl to 1 Ta", "Cl*": "Cl to 2 Ta"}, "along_the_path": {"before": {"eV_against_the_top_on_the_structures_mesh": -0.17, "parting_Ta1–Cl14_Å": 2.34, "bonded": "Ta to 1 N and 2 Ta; C to 1 Ta; H to 1 Ta; Cl to 2 Ta"}, "top": {"eV_against_the_top_on_the_structures_mesh": 0.0, "parting_Ta1–Cl14_Å": 2.92, "bonded": "Ta to 1 N and 2 Ta; C to 1 Ta; H to 1 Ta; Cl to 1 Ta (×2)"}, "after": {"eV_against_the_top_on_the_structures_mesh": -1.58, "parting_Ta1–Cl14_Å": 5.77, "bonded": "Ta to 1 N and 4 Ta; C to 1 Ta; H to 1 Ta; Cl to 2 Ta; Cl to 1 Ta"}}, "at_the_top": {"bonds_to_the_slab_Å": {"Ta1–N(s)": [2.11], "Ta1–Ta(s)": [2.9, 3.16], "C10–Ta(s)": [2.44], "H13–Ta(s)": [2.1], "Cl14–Ta(s)": [2.59], "Cl15–Ta(s)": [2.45]}, "own_bonds_Å": {"Ta1–C2": 2.23, "Ta1–C6": 2.2, "Ta1–C10": 2.28, "C10–H13": 1.15, "Ta1–Cl14": 2.92, "Ta1–Cl15": 2.62}, "bader_charge_e": -0.73, "bader_charges_e": {"Ta1": 1.93, "C2": -0.4, "C6": -0.36, "C10": -0.57, "Cl14": -0.65, "Cl15": -0.63}, "work_function_eV": {"clean": 4.28, "with_it": 4.75}, "d_band_centre_of_the_bonded_atoms_when_clean_eV": 0.9, "largest_move_of_a_slab_atom_Å": 0.16, "wavenumbers_cm-1": "63i 54 63 79 102 119 130 158 185 191 201 233 245 258 296 304 328 346 409 440 467 556 573 608 683 691 704 1146 1158 1279 1286 1363 1378 1389 1406 1434 2469 2853 2904 2920 2944 2982 3006 3012 3015", "structure_Å": "Ta1 0.00 0.00 1.56; C2 -0.49 0.27 3.72; H3 0.08 1.17 4.03; H4 -1.55 0.46 3.96; H5 -0.14 -0.57 4.33; C6 1.79 -0.88 2.49; H7 1.51 -1.93 2.73; H8 2.09 -0.38 3.41; H9 2.66 -0.93 1.81; C10 -1.48 -1.71 1.86; H11 -0.97 -2.18 2.72; H12 -2.39 -1.21 2.23; H13 -1.93 -2.64 1.36; Cl14 2.10 2.02 1.71; Cl15 -1.72 1.98 1.65; Ta(s) 0.29 0.35 -1.30; Ta(s) -1.01 -2.20 -0.48; N(s) 0.75 -1.26 0.04; Ta(s) 2.21 2.88 -0.74; Ta(s) -0.95 2.90 -0.48"}}, "doubts": ["Some of these results are doubtful; see the notes after them."], "notes_on_the_results": {"doubts": ["On PET-MAD the molecule broke as it landed in 36 of 112 tries, so it probably also has a faster way to split than this one."]}, "run_times": ["a search for a fragment's poses with the learned potential PET-MAD (111 atoms): 1,951 s on 16 vCPUs (AMD EPYC).", "a search for a step's saddles with the learned potential PET-MAD (111 atoms): 1,165 s on 16 vCPUs (AMD EPYC).", "rev-vdW-DF2 search for a saddle and its ends in our DFT code, with the learned potential PET-MAD choosing the steps, 2 runs (111 atoms): 1,717 to 3,253 s each on 16 vCPUs (AMD EPYC, Intel Xeon).", "rev-vdW-DF2 relaxation of a slab in our DFT code (96 atoms): 72 s on 16 vCPUs (AMD EPYC).", "rev-vdW-DF2 single point on a slab in our DFT code, with a search for lower electronic states, 3 runs (96 to 111 atoms): 88 to 1,405 s each on 16 vCPUs (AMD EPYC, Intel Xeon).", "r²SCAN+rVV10 single point on a slab in our DFT code, with a search for lower electronic states, 2 runs (96 to 111 atoms): 280 to 474 s each on 16 vCPUs (AMD EPYC).", "optB88-vdW single point on a slab in our DFT code, with a search for lower electronic states, 2 runs (96 to 111 atoms): 127 to 164 s each on 16 vCPUs (Intel Xeon).", "RPBE single point on a slab in our DFT code, with a search for lower electronic states, 2 runs (96 to 111 atoms): 103 to 113 s each on 16 vCPUs (AMD EPYC, Intel Xeon).", "searches for saddles and their ends with a learned potential, and not DFT (111 atoms): 45 s on one shared H100.", "rev-vdW-DF2 force constants of an adsorbate by finite differences in our DFT code, 3 runs (111 atoms): 1,043 to 1,498 s each on 16 vCPUs (AMD EPYC, Intel Xeon)."]}